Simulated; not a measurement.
{"formula": "Ca2BiNbO6", "space_group": "Cmc2_1", "property": "second-order optical susceptibility", "method": {"name": "r²SCAN perturbation theory to third order, for the electrons at low frequency with the ions held", "program": "The DFT code, with our own scripts for the figures over directions", "known_error": "In our tests on 17 crystals with gaps over 1.5 eV in r²SCAN, a main entry was typically 15% from the one measured with infrared light and at worst 3 times it, in NaNO₂, and small entries were far rougher."}, "notes": ["The response has local fields but no excitons, and keeps r²SCAN's own gap, which is about 3.6 eV on its k-mesh, though a mesh can miss the band edges.", "d is half of χ⁽²⁾, in Voigt's notation with x, y and z along a, b and c. Symmetry, and Kleinman's at low frequency, gives the entries that aren't listed, and all change sign in the inverted crystal.", "A powder's d is Kurtz and Perry's root mean square over orientations, which ignores phase matching. The largest d is a size, without its sign.", "Miller's ratio is the powder's d over the cube of the mean linear susceptibility.", "Where a cation has a lone pair, as Pb, Bi and Sn can, r²SCAN can greatly overstate the polar distortion, as it did in PbTiO₃ and Sn₂P₂S₆.", "The tests that give the known error had no compound of Bi.", "The values leave out spin–orbit coupling.", "The remaining notes are on the crystal's structure and ground state.", "With spin–orbit coupling a gap in r²SCAN is usually too narrow, so it needn't be nearer the real one than the gap without."], "structure": {"cell": {"a": 8.998, "b": 12.129, "c": 5.645}, "sites": [["Ca", "8b", 0.197, 0.1044, 0], ["Bi", "4a", 0, 0.4127, 0.0168], ["Nb", "4a", 0, 0.186, 0.4606], ["O", "4a", 0, 0.0499, 0.3107], ["O", "4a", 0, 0.1849, 0.7907], ["O", "8b", 0.1518, 0.4943, 0.7553], ["O", "8b", 0.1643, 0.2528, 0.3299]], "relaxed_in": "r²SCAN", "starting_structure": "a calculated one from the Open Quantum Materials Database"}, "values": {"powder_d_pm_per_V": 1.5, "largest_d_with_pump_and_harmonic_polarised_alike_pm_per_V": 2.77, "light_polarised_for_that_d": "along c", "d_pm_per_V": {"d33": 2.77, "d32": -1.39, "d31": -1.33}, "refractive_indices_for_light_polarised": {"along a": 1.895, "along b": 1.907, "along c": 2.041}, "miller_ratio_pm_per_V": 0.068}, "ground_state": {"method": "r²SCAN", "program": "dft", "energy_above_hull_meV_per_atom": 40, "magnetic_order": "none"}, "notes_on_the_results": {"notes": ["The remaining notes are on the crystal's structure and ground state.", "Without spin–orbit coupling, a wide gap in r²SCAN of an oxide of Bi is typically within about 10% of the measured edge of absorption."]}, "run_times": {"this_property": ["r²SCAN DFPT Raman tensors and χ⁽²⁾ with their ground state (20 atoms, 12 k-points, 36-point k-mesh for the density and further k-points of its own for the field's response): 3.3 min on 16 vCPUs (Intel Xeon)."]}}